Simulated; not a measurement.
{"formula": "HfGeTe", "space_group": "P4/nmm", "property": "Seebeck coefficient against doping and temperature", "of": {"carriers": "holes"}, "method": {"name": "Boltzmann equation at a constant relaxation time, on HSE06's bands with spin–orbit coupling, as our own script fitted them to its levels and r²SCAN's", "program": "The DFT code and BoltzTraP2 26.3.1", "known_error": "In our tests on five undoped semimetals at 300 K, it had the wrong sign in two, and missed the measured coefficients by 8 to 79 μV/K, while it gave another, Fe₂VAl, a false gap of about 1 eV. In later tests with the DFT code on ScAs and WSi₂, whose bands overlap by over 1 eV, it had the right signs, and missed their small coefficients by up to 7 μV/K. Our only test on a doped crystal whose bands overlap by over 0.1 eV in r²SCAN was Cu₃SbSe₄, which is really a semiconductor, and there it missed measured coefficients by up to 370 μV/K. Our checks add no k-points between the lines that a note describes, so a value can occasionally be off by several times what they show, above all where many bands cross near an edge, as in a supercell."}, "notes": ["Each mass is that of one parabolic band with as many holes and the same conductivity or Seebeck coefficient. Those are of the holes alone, and count the undoped crystal's own among them.", "While one sign of carrier conducts, the coefficient depends on how the relaxation time changes with energy, and not on its length. The second set of values has scattering in proportion to the density of states, which in doped crystals missed measurements by more, nearly always falling short, and sometimes had the wrong sign. Among undoped semimetals it had the measured sign in CoSi, NbP, NbAs, TaAs and ScAs, but on r²SCAN's bands not in Fe₂VAl.", "Doping only moves the Fermi level in the static crystal's bands, which is crude at 10²¹ per cm³. Phonon drag and polarons are left out, and whether the crystal can be so doped or so heated isn't calculated."], "caution": "Some of these results are doubtful; see the notes after them.", "values": {"net_doping_per_cm3": [1e+18, 1e+19, 1e+20, 1e+21], "seebeck_coefficient_microvolt_per_K": {"300 K": [2, 2, 1, -4], "600 K": [2, 2, 2, 0], "900 K": [4, 4, 4, 7]}, "seebeck_coefficient_with_scattering_by_density_of_states_microvolt_per_K": {"300 K": [7, 7, 6, 3], "600 K": [12, 11, 11, 11], "900 K": [17, 17, 16, 15]}, "seebeck_coefficient_by_axis_microvolt_per_K": {"a": {"300 K": [2, 2, 2, -4], "600 K": [2, 2, 2, 1], "900 K": [5, 5, 5, 8]}, "c": {"300 K": [-7, -7, -8, -9], "600 K": [-14, -14, -14, -12], "900 K": [-18, -18, -18, -12]}}, "conductivity_over_relaxation_time_1e18_per_ohm_m_s": {"300 K": [280, 280, 290, 280], "600 K": [280, 280, 280, 280], "900 K": [280, 280, 280, 290]}, "conductivity_over_relaxation_time_by_axis_1e18_per_ohm_m_s": {"a": {"300 K": [420, 420, 420, 410], "600 K": [410, 410, 410, 410], "900 K": [410, 410, 410, 420]}, "c": {"300 K": [22, 22, 22, 19], "600 K": [22, 22, 22, 19], "900 K": [22, 22, 22, 20]}}, "undoped_seebeck_coefficient_microvolt_per_K": {"300 K": 2, "600 K": 2, "900 K": 4}, "undoped_seebeck_coefficient_with_scattering_by_density_of_states_microvolt_per_K": {"300 K": 7, "600 K": 12, "900 K": 17}, "undoped_seebeck_coefficient_by_axis_microvolt_per_K": {"a": {"300 K": 2, "600 K": 2, "900 K": 5}, "c": {"300 K": -7, "600 K": -14, "900 K": -18}}, "undoped_conductivity_over_relaxation_time_1e18_per_ohm_m_s": {"300 K": 280, "600 K": 280, "900 K": 280}, "undoped_conductivity_over_relaxation_time_by_axis_1e18_per_ohm_m_s": {"a": {"300 K": 420, "600 K": 410, "900 K": 410}, "c": {"300 K": 22, "600 K": 22, "900 K": 22}}, "undoped_carriers_of_each_sign_per_cm3": {"300 K": 8.2e+20, "600 K": 8.4e+20, "900 K": 8.8e+20}, "fermi_level_below_the_valence_band_top_eV": {"300 K": [0.44, 0.44, 0.45, 0.58], "600 K": [0.44, 0.44, 0.45, 0.58], "900 K": [0.44, 0.44, 0.46, 0.58]}, "conductivity_mass_in_electron_masses": {"300 K": [0.14, 0.14, 0.14, 0.17], "600 K": [0.14, 0.14, 0.15, 0.17], "900 K": [0.15, 0.15, 0.15, 0.17]}, "seebeck_mass_in_electron_masses": {"300 K": [0.44, 0.44, 0.45, 0.52], "600 K": [0.46, 0.46, 0.47, 0.57], "900 K": [0.49, 0.49, 0.5, 0.58]}, "highest_power_factor_over_relaxation_time_1e10_W_per_m_K2_s": {"300 K": null, "600 K": null, "900 K": 1.6}, "doping_at_that_power_factor_per_cm3": {"300 K": null, "600 K": null, "900 K": 1e+21}, "seebeck_coefficient_at_that_power_factor_microvolt_per_K": {"300 K": null, "600 K": null, "900 K": 7}, "overlap_of_these_bands_eV": 0.78}, "structure": {"origin_choice": 2, "cell": {"a": 3.731, "c": 10.238}, "sites": [["Hf", "2c", 0.25, 0.25, 0.2075], ["Ge", "2a", 0.75, 0.25, 0], ["Te", "2c", 0.25, 0.25, 0.6617]], "relaxed_in": "r²SCAN", "starting_structure": "a measured one from the Crystallography Open Database"}, "ground_state": {"method": "r²SCAN", "program": "dft", "energy_above_hull_meV_per_atom": 0, "magnetic_order": "none"}, "notes_on_the_results": {"notes": ["The bands are r²SCAN's, corrected by a fit to HSE06's own levels at 40 k-points. Near the edges the fit misses a point that is left out of it by about 4 meV, on average.", "The bands have an overlap of 0.78 eV, against an overlap of 0.70 eV in r²SCAN with spin–orbit coupling. A narrow gap or an overlap can change much with the method, and these results with it.", "Within 0.3 eV of their top, the valence bands have maxima at a point near k = (0.18, 0.17, 0.5) (4 valleys). Here k is in the reciprocal axes of the conventional cell. Valleys with a barrier of under 15 meV between them count as one. Where two bands cross, the interpolation can make the crossing look like a valley.", "The sums count the calculated bands' states within 1.2 eV of the band edges, with BoltzTraP2's limit on the Fermi function's argument (fd._FD_XMAX) set to 60. For the second set, our script finds the mean squared velocity at each energy in bins of 0.005 meV, on up to eight randomly shifted k-meshes.", "BoltzTraP2 interpolated the bands from 1,813 k-points that symmetry leaves distinct, and misses further points in and around the overlap by about 3 meV. The crystal's lattice planes lie up to 10.2 Å apart, so each k-point near a band edge was put on a line of 16 across the zone, at right angles to those planes. As a check, the sums were repeated with lines of half as many, and with a Fourier series that is smoother from one line to the next, and on a coarser mesh of the interpolated bands, each time with other random shifts. That changes the given tables of Seebeck coefficients and conductivities by 4% or less, with a coefficient's size taken as at least 86 μV/K and at most 500. Any that it changes by over 5%, or doesn't give, is null, as is an axis's coefficient wherever its conductivity is. So is any mass or power factor that rests on one, or itself changes by over 10%, or whose best doping isn't settled.", "If the real crystal has a gap, even HSE06 may leave it too narrow or closed, since the structure was relaxed without one, which can move the bonds that set it.", "The undoped crystal's own electrons and holes change the coefficient by 10 μV/K or more up to 10²¹ per cm³ at 300 K, up to 10²¹ at 600 K and up to 10²¹ at 900 K, and the second set's often at heavier doping and lower temperature too. Those values, of which some even have their sign reversed, hang on the overlap, and on giving electrons and holes the same relaxation time.", "The undoped values hang on the overlap, and the coefficient above all on the assumption that electrons and holes have the same relaxation time.", "The values without an axis are for grains of all orientations side by side. It can conduct under 5% as well along c as it does at best, so the coefficient there is of little use, and a few carriers of the other sign can set it.", "The highest power factor is sought among the dopings of 10¹⁷ to 10²¹ per cm³ that give the coefficient the carriers' own sign, and leave the Fermi level within 0.5 eV of the overlap. At 900 K it is still rising at one of those limits. At 900 K its coefficient is under 100 μV/K in size, so the carriers' own conduction of heat would leave a poor thermoelectric.", "The remaining notes are on the crystal's structure and ground state.", "The crystal's relaxation moved far from the starting structure.", "Its volume ends 12% larger and its cell's c ends 20% longer than in the measured structure from which it began, which is beyond the usual error."]}, "run_times": {"this_property": ["r²SCAN+SOC single point with band energies, 19 runs (6 atoms, 384 k-points): from 15 s (bands at 72 k-points) to 72 s (bands at 128 k-points) on 16 vCPUs, summing to 8.5 min.", "Gaussian-process model of a hybrid's correction to the bands, 3 runs: 1 s each on 4 vCPUs (AMD EPYC), summing to 3 s.", "HSE06+SOC single point with band energies, 2 runs (6 atoms, 36 k-points, light settings): 5.0 min (bands at 12 k-points) and 7.3 min (bands at 18 k-points) on 16 vCPUs (AMD EPYC).", "BoltzTraP2, band interpolation and Boltzmann transport, 4 runs (6 atoms, 7 bands): from 34 s to 71 s (both of those: 1,813 irreducible k-points) on 4 vCPUs (AMD EPYC), summing to 3.4 min.", "BoltzTraP2, band interpolation and search for valleys (6 atoms, 7 bands, 675 irreducible k-points): 16 s on 4 vCPUs (AMD EPYC).", "Together these used 5.8 vCPU-hours."]}}